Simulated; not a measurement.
{"formula": "Mg6Ga5Sn", "space_group": "Immm", "property": "plasma frequency and Fermi velocity", "method": {"name": "r²SCAN", "program": "The DFT code and BoltzTraP2 26.3.1", "known_error": "In our tests on 28 metals, its plasma frequencies missed the measured ones by 13% in the median and were mostly too high, most of all in the magnets Fe and FeSn, at 1.7 and 2.6 times the measured."}, "notes": ["The sums over the Fermi surface are at 300 K, without spin–orbit coupling. The plasma frequency is Drude's, unscreened. All electrons are taken to have one mean free path λ, which isn't calculated. Correlations that make electrons heavier are left out."], "caution": "Some of these results are doubtful; see the notes after them.", "structure": {"cell": {"a": 4.32, "b": 8.233, "c": 12.995}, "sites": [["Mg", "4g", 0, 0.2334, 0], ["Mg", "8l", 0, 0.258, 0.3312], ["Ga", "2b", 0, 0.5, 0.5], ["Ga", "4i", 0, 0, 0.1704], ["Ga", "4j", 0.5, 0, 0.3316], ["Sn", "2c", 0.5, 0.5, 0]], "relaxed_in": "r²SCAN", "starting_structure": "a calculated one from the Alexandria database"}, "values": {"plasma_frequency_eV": 9.01, "rms_fermi_velocity_1e5_m_per_s": 13.4, "resistivity_times_mean_free_path_1e-16_ohm_m2": 8.46, "lowest_plasma_frequency_eV": 8.17, "highest_plasma_frequency_eV": 9.45, "resistivity_times_mean_free_path_along_best_axis_1e-16_ohm_m2": 7.83, "resistivity_times_mean_free_path_along_worst_axis_1e-16_ohm_m2": 9.84}, "ground_state": {"method": "r²SCAN", "program": "dft", "energy_above_hull_meV_per_atom": 78, "magnetic_order": "none"}, "notes_on_the_results": {"notes": ["The plasma frequency is 9.45 eV along c, 9.35 along a and 8.17 along b, with a root mean square of 9.01. On their own k-mesh, these sums have 0.34 states per eV and atom at the Fermi level.", "The resistivity times λ is 7.83 × 10⁻¹⁶ Ω m² along c, 7.98 along a and 9.84 along b, with a harmonic mean of 8.46.", "A check of the slopes at some points suggests that the interpolation makes the plasma frequency about 6% too low."]}, "run_times": {"this_property": ["r²SCAN single point with band energies, 15 runs (12 atoms, 189 k-points): from 13 s (bands at 64 k-points) to 90 s (bands at 2,115 k-points) on 16 vCPUs, summing to 9.7 min.", "BoltzTraP2, band interpolation and Boltzmann transport, 5 runs (12 atoms, 7 bands): from 14 s (403 irreducible k-points) to 65 s (2,985 irreducible k-points) on 4 vCPUs (AMD EPYC), summing to 2.1 min.", "BoltzTraP2, band interpolation and Boltzmann transport (12 atoms, 7 bands, 8,458 irreducible k-points): 4.0 min on 32 vCPUs (AMD EPYC).", "Together these used 4.9 vCPU-hours."]}}